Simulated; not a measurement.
{"formula": "Sr8ZnIn2", "space_group": "C2/m", "property": "magnetic moments under pressure", "method": {"name": "r²SCAN, from cells of slightly less and more volume with the shape and atoms relaxed, at 0 K", "program": "dft", "known_error": "In our tests of r²SCAN on three strongly magnetic metals, the net moment's fall with pressure was within 12% of the measured one in two of them, but three times too small in YFe₂, and in 29 crystals whose d ln m/d ln V was 1 or more, another meta-GGA found no magnetic order in half, and typically differed by a factor of two in the rest."}, "notes": ["The remaining notes are on the crystal's structure and ground state.", "r²SCAN can give a metal moments that are too large, or that the real one lacks, and can choose the wrong order."], "caution": "The crystal's structure or ground state is in some doubt; see the notes after the results.", "structure": {"cell": {"a": 20.481, "b": 5.778, "c": 8.008, "beta": 108.94}, "sites": [["Sr", "4i", 0.0968, 0, 0.4385], ["Sr", "4i", 0.1632, 0, 0.9574], ["Sr", "4i", 0.2941, 0, 0.6953], ["Sr", "4i", 0.4717, 0, 0.2087], ["Zn", "2a", 0, 0, 0], ["In", "4i", 0.3185, 0, 0.2974]], "relaxed_in": "r²SCAN", "starting_structure": "a calculated one from the Alexandria database"}, "values": {"log_moment_slope_with_log_volume": 0.68, "hydrostatic_bulk_modulus_GPa": 18.1}, "ground_state": {"method": "r²SCAN", "program": "dft", "energy_above_hull_meV_per_atom": 18, "magnetic_order": "antiferromagnetic", "kind_of_order_is_decided_in_this_method": false}, "notes_on_the_results": {"notes": ["With 2% less and more volume (steps of 0.02 in ln V), and the shape and atoms relaxed, in the same magnetic order, the pressure changes by +0.38 and −0.35 GPa, which is a bulk modulus of 18.1 GPa. Each 1% of volume changes a by 0.44%, b by 0.18% and c by 0.32%, and the angles too.", "The integral of the spin density's size, which is 0.17 μB per atom, changes by −1.40% when squeezed and by +1.30% when stretched, so d ln m/d ln V is 0.68.", "The remaining notes are on the crystal's structure and ground state.", "The magnetic order is undecided, since the lowest states are too close to rank with confidence."]}, "run_times": {"this_property": ["r²SCAN relaxation in a fixed cell, 7 runs (22 atoms, 100 k-points, spin-polarised): from 84 s (1 step) to 3.2 min (3 steps) on 16 vCPUs (AMD EPYC), summing to 17 min."]}}